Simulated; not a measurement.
{"material": "amorphous SiO₂/largely crystalline HfO₂ with an oxide layer of 75% Be and 25% Sc", "family": "dipole layers between amorphous silica and largely crystalline hafnia", "design": {"dopant": "Sc", "codopant": "Be", "share": 75}, "added_cations_1e14_per_cm2": {"Be": 5.44, "Sc": 1.81}, "method": "Learned potentials made this structure. NEP89 quenched the two films, and PET-MAD relaxed them, and then, with every mass set to 25 u, melted the middle of the stack at 5000 K, held it at 3200 K for 4.5 ps, cooled it to 1400 K in 9 ps and then to 100 K, and relaxed it. r²SCAN at 500 eV (PAW, Γ point, dipole correction) then relaxed it for up to 12 steps, towards 0.12 eV/Å. Atoms tagged 0 stayed where the potentials put them, and those tagged 2 moved as one body. The undoped stacks' and crystalline oxides' values were calculated beforehand in the DFT code, with the same PAW files. A threshold shift is the vacuum step of a blank, which is the same stack with a layer of HfO₂, less this stack's.", "check_against_measurements": "This method missed its check: for six elements, differences between mean shifts were 0.32 V off, where 0.25 was allowed and predicting no change gives 0.44. That supports a large change's direction, and not its size. The other quantities are unchecked. No measured shift was compared for Be. Measured with Sc alone, in other stacks: −0.05 V for a whole film of its oxide, with fixed charge taken out (Adachi et al., ECS Transactions 11(4), 157, 2007).", "limits": "There is no silicon channel, gate metal or fixed charge, and the layer was put at the interface by hand. The potentials have no explicit long-range electrostatics. PET-MAD's energies favour large dipoles more than r²SCAN's do, so it probably exaggerates differences between layers. The slab's free faces can set its gap. The melt's height is fixed by an assumed volume for each oxide, which the added thickness mostly repeats.", "note": "This is one small glass. Its step scatters from glass to glass by 0.6 to 1.2 V, depending on the layer, so only the mean of many is a prediction. A state's shares are as the DFT code divides it among the atoms, and another division would give other shares.", "zero_of_the_shifts": "The blank only adds HfO₂ to HfO₂, which should shift nothing, yet its vacuum step lies 0.26 ± 0.05 V from that of the stack with no layer, for an unknown cause. So the zero of these shifts is unsure by about that much, and those from the blank were mostly more negative than the measured ones.", "threshold_shift_of_all_cells_V": {"mean": 0.051, "standard_error": 0.065, "cells": 128, "mean_from_the_stack_with_no_layer": 0.316}, "r2SCAN": {"vacuum_step_hafnia_less_silica_eV": -1.923, "slab_gap_eV": 3.727, "highest_filled_state_shares": {"O": 0.95, "Si": 0.03, "Hf": 0.0, "Sc": 0.0, "Be": 0.02}, "lowest_empty_state_shares": {"O": 0.39, "Si": 0.0, "Hf": 0.61, "Sc": 0.0, "Be": 0.0}, "threshold_shift_V": 0.527, "largest_force_left_eV_per_angstrom": 0.05, "dopants": {"Be": {"effective_coordination_number": 2.97, "oxygen_bond_angstrom": 1.549, "share_of_its_oxygens_on_Si": 0.73, "share_of_its_oxygens_on_Hf": 0.4}, "Sc": {"effective_coordination_number": 4.73, "oxygen_bond_angstrom": 2.082, "share_of_its_oxygens_on_Si": 0.6, "share_of_its_oxygens_on_Hf": 0.7}}, "Si_O_Si_bridges": 36, "oxygens_on_one_Si": 24, "O_O_bonds": 0}, "structure_from_the_learned_potentials": {"cell_angstrom": [10.5, 10.5, 28.0], "elements": "O O Si O Si O O O O O Si Si O O O O O O O Si O O Si O O O O O Si O O O O Si O Si O Si O O Si O O O Si O O O Si O Si Si Si Si Si O O O O O O O O O Si Si Si Si O Si O Si O O O Hf O O O O O O O Hf Hf O O O O O Hf Hf O O O O O O Hf Hf O O Hf O Hf O O Hf Hf O Hf Hf O O Hf O Hf O O Hf O O O O O O Hf O Hf O O Hf O O O Hf O Hf Hf O O Hf Hf O O O O Sc Sc O O O Be Be Be Be O Be Be O O", "tags": "11101100100001111100010011001010101110101001101101000000001100000111111121221212111222211121221111211111122112211222122221212222112211121122211211111111111111111", "positions_angstrom": [[0.222, 3.376, 12.195], [10.34, 4.067, 9.542], [1.053, 0.686, 9.158], [2.556, 7.418, 8.753], [0.032, 2.914, 10.693], [7.209, 9.456, 13.069], [2.048, 0.667, 7.926], [3.734, 3.728, 5.993], [1.267, 9.71, 9.789], [0.396, 8.59, 7.709], [4.088, 7.032, 8.403], [5.14, 9.681, 6.874], [4.251, 5.845, 7.315], [2.741, 3.821, 13.517], [5.472, 0.997, 14.008], [1.145, 5.256, 15.905], [0.644, 7.329, 10.323], [0.797, 6.035, 12.717], [7.866, 5.01, 7.604], [4.957, 4.532, 6.677], [5.914, 10.472, 8.075], [8.052, 0.036, 9.558], [1.022, 4.642, 8.566], [4.654, 8.32, 7.613], [6.056, 2.408, 11.766], [6.565, 8.749, 10.269], [7.579, 8.41, 7.904], [7.849, 2.363, 8.343], [7.773, 2.49, 16.013], [9.134, 9.117, 5.832], [9.432, 5.108, 17.41], [1.551, 3.405, 7.654], [6.862, 4.197, 10.0], [1.189, 8.236, 9.057], [5.184, 10.329, 11.66], [10.107, 5.691, 16.027], [5.532, 7.605, 12.235], [7.139, 3.821, 8.423], [4.211, 4.121, 11.094], [9.204, 5.132, 5.461], [1.461, 7.148, 11.768], [6.347, 9.361, 5.798], [3.873, 10.435, 6.201], [2.241, 4.974, 9.521], [6.253, 9.11, 11.831], [7.524, 7.031, 5.717], [6.202, 5.047, 12.377], [10.115, 0.984, 8.452], [2.306, 0.413, 6.343], [1.236, 1.864, 10.266], [7.704, 5.474, 6.055], [7.001, 9.549, 8.899], [0.225, 5.644, 5.848], [2.143, 3.384, 6.113], [7.676, 8.526, 6.279], [5.615, 3.677, 7.894], [6.231, 4.824, 5.648], [2.024, 1.841, 5.609], [4.734, 6.542, 9.799], [9.134, 2.086, 10.646], [0.423, 7.21, 5.392], [0.58, 5.734, 7.442], [1.295, 9.807, 5.677], [1.266, 4.502, 5.284], [0.193, 8.676, 6.117], [5.888, 6.315, 13.344], [5.86, 3.941, 11.24], [8.774, 1.41, 9.231], [1.64, 8.526, 12.527], [3.717, 9.974, 16.658], [3.934, 8.861, 15.538], [5.122, 1.246, 12.454], [9.173, 6.946, 20.882], [10.244, 9.282, 14.432], [7.423, 9.699, 22.655], [5.676, 8.41, 22.276], [3.831, 0.857, 19.116], [2.177, 4.426, 20.692], [4.532, 6.28, 14.191], [3.927, 2.016, 22.714], [3.958, 8.156, 19.342], [3.61, 1.827, 12.436], [4.529, 3.09, 18.126], [9.179, 3.168, 22.28], [0.424, 0.582, 21.181], [5.681, 4.418, 20.695], [0.429, 2.016, 22.709], [7.148, 6.406, 14.317], [2.487, 9.642, 17.679], [1.544, 0.322, 13.968], [9.174, 8.411, 22.274], [9.222, 10.234, 18.224], [3.92, 9.7, 22.65], [7.424, 7.259, 22.702], [1.523, 3.152, 17.989], [9.424, 5.067, 14.712], [3.825, 5.513, 19.136], [7.854, 8.418, 18.585], [7.425, 5.827, 21.175], [8.743, 3.733, 18.7], [7.437, 0.541, 19.046], [8.936, 2.398, 17.19], [5.762, 8.515, 18.777], [5.217, 9.958, 17.457], [2.034, 8.062, 18.885], [3.922, 7.261, 22.701], [3.925, 4.456, 22.647], [10.359, 0.804, 15.068], [2.315, 4.941, 17.815], [0.42, 9.702, 22.646], [3.923, 5.829, 21.175], [5.469, 4.784, 18.292], [7.62, 5.635, 19.047], [7.429, 2.014, 22.716], [3.925, 0.582, 21.188], [0.426, 4.457, 22.643], [4.163, 6.879, 16.027], [5.679, 9.669, 20.697], [2.176, 6.949, 20.878], [5.679, 3.164, 22.282], [2.178, 1.696, 20.893], [0.395, 0.474, 16.874], [5.674, 6.943, 20.885], [9.661, 7.255, 16.33], [2.172, 9.672, 20.692], [9.177, 4.421, 20.692], [2.178, 3.168, 22.278], [5.678, 1.693, 20.9], [1.96, 1.254, 18.151], [0.288, 0.766, 19.178], [9.176, 1.697, 20.896], [7.426, 0.58, 21.188], [0.67, 6.154, 19.026], [0.865, 2.562, 14.9], [8.415, 1.626, 14.736], [2.174, 8.413, 22.271], [3.012, 6.583, 11.479], [5.653, 1.494, 18.334], [0.424, 5.831, 21.17], [7.429, 4.455, 22.65], [9.169, 9.672, 20.695], [9.246, 7.006, 18.468], [0.844, 4.366, 13.758], [0.425, 7.261, 22.697], [8.587, 9.785, 16.253], [2.491, 7.022, 17.24], [3.976, 4.955, 16.658], [2.722, 1.83, 14.384], [7.034, 0.054, 14.762], [7.268, 3.985, 15.698], [10.484, 8.629, 18.573], [6.547, 1.501, 16.455], [3.342, 5.351, 10.435], [3.414, 3.353, 12.231], [4.4, 7.126, 11.183], [7.833, 5.121, 14.801], [6.906, 3.214, 18.666], [9.48, 8.662, 15.571], [1.054, 9.396, 13.552], [3.294, 1.016, 16.294], [5.622, 6.923, 17.435]]}, "structure_after_r2SCAN": {"cell_angstrom": [10.5, 10.5, 28.0], "elements": "O O Si O Si O O O O O Si Si O O O O O O O Si O O Si O O O O O Si O O O O Si O Si O Si O O Si O O O Si O O O Si O Si Si Si Si Si O O O O O O O O O Si Si Si Si O Si O Si O O O Hf O O O O O O O Hf Hf O O O O O Hf Hf O O O O O O Hf Hf O O Hf O Hf O O Hf Hf O Hf Hf O O Hf O Hf O O Hf O O O O O O Hf O Hf O O Hf O O O Hf O Hf Hf O O Hf Hf O O O O Sc Sc O O O Be Be Be Be O Be Be O O", "tags": "11101100100001111100010011001010101110101001101101000000001100000111111121221212111222211121221111211111122112211222122221212222112211121122211211111111111111111", "positions_angstrom": [[0.177, 3.447, 12.144], [10.309, 4.063, 9.498], [1.051, 0.685, 9.155], [2.556, 7.418, 8.753], [0.002, 2.928, 10.661], [7.135, 9.58, 13.02], [2.048, 0.667, 7.926], [3.734, 3.728, 5.993], [1.277, 9.713, 9.787], [0.396, 8.59, 7.709], [4.088, 7.032, 8.403], [5.14, 9.681, 6.874], [4.251, 5.845, 7.315], [2.71, 3.894, 13.348], [5.269, 1.052, 13.914], [1.057, 5.423, 15.768], [0.617, 7.349, 10.312], [0.758, 6.15, 12.71], [7.866, 5.01, 7.604], [4.957, 4.532, 6.677], [5.914, 10.472, 8.075], [8.043, 0.032, 9.573], [1.022, 4.642, 8.566], [4.654, 8.32, 7.613], [6.028, 2.454, 11.744], [6.545, 8.748, 10.249], [7.579, 8.41, 7.904], [7.849, 2.363, 8.343], [7.683, 2.668, 15.833], [9.134, 9.117, 5.832], [9.313, 5.312, 17.22], [1.551, 3.405, 7.654], [6.887, 4.228, 9.994], [1.189, 8.236, 9.057], [5.13, 10.372, 11.55], [10.018, 5.871, 15.842], [5.479, 7.685, 12.194], [7.139, 3.821, 8.423], [4.228, 4.181, 11.014], [9.204, 5.132, 5.461], [1.451, 7.22, 11.745], [6.347, 9.361, 5.798], [3.873, 10.435, 6.201], [2.207, 4.978, 9.555], [6.208, 9.172, 11.779], [7.524, 7.031, 5.717], [6.186, 5.103, 12.357], [10.106, 0.97, 8.453], [2.306, 0.413, 6.343], [1.212, 1.876, 10.258], [7.704, 5.474, 6.055], [7.001, 9.549, 8.899], [0.225, 5.644, 5.848], [2.143, 3.384, 6.113], [7.676, 8.526, 6.279], [5.615, 3.677, 7.894], [6.231, 4.824, 5.648], [2.024, 1.841, 5.609], [4.72, 6.554, 9.803], [9.119, 2.077, 10.647], [0.423, 7.21, 5.392], [0.58, 5.734, 7.442], [1.295, 9.807, 5.677], [1.266, 4.502, 5.284], [0.193, 8.676, 6.117], [5.841, 6.398, 13.279], [5.861, 3.99, 11.212], [8.765, 1.4, 9.23], [1.658, 8.609, 12.476], [3.618, 10.188, 16.472], [3.839, 9.064, 15.364], [5.032, 1.291, 12.333], [9.046, 7.231, 20.671], [10.166, 9.433, 14.246], [7.296, 9.984, 22.445], [5.549, 8.695, 22.065], [3.697, 1.102, 18.911], [2.051, 4.711, 20.481], [4.46, 6.356, 14.08], [3.8, 2.301, 22.504], [3.827, 8.415, 19.157], [3.53, 1.876, 12.22], [4.388, 3.344, 17.972], [9.053, 3.452, 22.069], [0.298, 0.867, 20.971], [5.554, 4.703, 20.484], [0.302, 2.301, 22.498], [7.093, 6.576, 14.24], [2.368, 9.867, 17.467], [1.478, 0.454, 13.784], [9.047, 8.696, 22.064], [9.097, 10.472, 18.031], [3.794, 9.985, 22.439], [7.298, 7.543, 22.492], [1.346, 3.381, 17.827], [9.352, 5.19, 14.549], [3.716, 5.788, 18.951], [7.731, 8.656, 18.398], [7.298, 6.112, 20.965], [8.623, 3.95, 18.513], [7.312, 0.802, 18.851], [8.815, 2.577, 17.037], [5.635, 8.749, 18.594], [5.107, 10.182, 17.269], [1.904, 8.308, 18.666], [3.795, 7.545, 22.491], [3.798, 4.74, 22.437], [10.282, 0.962, 14.848], [2.202, 5.148, 17.682], [0.294, 9.986, 22.436], [3.797, 6.114, 20.965], [5.353, 5.036, 18.107], [7.498, 5.887, 18.842], [7.302, 2.299, 22.506], [3.799, 0.867, 20.977], [0.3, 4.742, 22.432], [4.025, 7.084, 15.853], [5.552, 9.954, 20.486], [2.049, 7.234, 20.667], [5.553, 3.449, 22.072], [2.051, 1.981, 20.683], [0.268, 0.66, 16.669], [5.548, 7.227, 20.675], [9.581, 7.439, 16.123], [2.046, 9.957, 20.481], [9.05, 4.706, 20.482], [2.051, 3.453, 22.067], [5.551, 1.978, 20.69], [1.825, 1.491, 17.927], [0.16, 1.017, 18.969], [9.049, 1.982, 20.685], [7.3, 0.864, 20.978], [0.537, 6.392, 18.828], [0.848, 2.676, 14.8], [8.312, 1.786, 14.568], [2.047, 8.697, 22.06], [2.988, 6.632, 11.458], [5.52, 1.75, 18.131], [0.297, 6.116, 20.959], [7.303, 4.74, 22.44], [9.042, 9.957, 20.485], [9.117, 7.241, 18.248], [0.833, 4.453, 13.678], [0.299, 7.546, 22.487], [8.469, 9.949, 16.063], [2.357, 7.232, 17.057], [3.854, 5.174, 16.51], [2.7, 1.922, 14.185], [6.912, 0.206, 14.676], [7.176, 4.154, 15.516], [10.352, 8.868, 18.369], [6.439, 1.706, 16.274], [3.339, 5.409, 10.406], [3.365, 3.4, 12.06], [4.364, 7.186, 11.158], [7.782, 5.269, 14.642], [6.783, 3.463, 18.464], [9.367, 8.835, 15.37], [0.997, 9.522, 13.416], [3.219, 1.238, 16.126], [5.481, 7.166, 17.254]]}, "run_times": ["melt and quench of 2 cells with the learned potential PET-MAD, 64 runs (161 atoms): 1,920 to 4,810 s each on 4 vCPUs (AMD EPYC, Intel Xeon).", "r²SCAN relaxation, 128 runs (161 atoms): 111 to 1,269 s each on 16 vCPUs (AMD EPYC, Intel Xeon).", "HSE06 single point, 4 runs (161 atoms): 605 to 812 s each on 16 vCPUs (AMD EPYC, Intel Xeon)."]}